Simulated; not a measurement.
{"fragment": "Cl2", "formula": "Cl2", "face": "PtSi(011)", "about": "Part of a network of reactions for the thermal atomic layer deposition of PtSi on itself. The slab was cut from the crystal at rev-vdW-DF2's lattice (a = 5.657, b = 3.626, c = 5.967 Å), and is 8.2 Å thick, with its lowest 50% of atoms held and Si outermost. In rev-vdW-DF2 it had the lowest surface energy of 37 endings of 9 low-index faces that aren't polar, each in its smallest cell, at chemical potentials midway between those of the film's equilibria with its two neighbouring solids. In rev-vdW-DF2's tests of this slab with Cl, CO and an adatom, a finer k-mesh than the energies' moved an energy of adsorption by up to 0.02 eV (1.4%), and more held layers by 0.11 eV (9.7%), where the percentages are of those energies' mean size.", "method": "Plane-wave PAW DFT. rev-vdW-DF2 made the structures and vibrations, from starts that learned potentials proposed, and r²SCAN+rVV10, optB88-vdW and RPBE are single points on those structures. optB88-vdW is close kin to rev-vdW-DF2, so their agreement shows little, and RPBE has no dispersion, so it binds large fragments too weakly. A star marks what is adsorbed. Each fragment is alone in its cell on a clean face, where a film that grows is crowded and rough. Energies are electronic, with no zero-point energy unless they say so. The slab is Pt48Si48, with its lowest 48 atoms held, in a cell of 1.58 nm² by 25 Å, with a dipole correction. Its k-mesh is 2×2 shifted for structures and 2×2 shifted for energies, which are extrapolated from a Gaussian smearing of 0.2 eV. Each energy had a search for lower electronic states. rev-vdW-DF2's also tested for a magnet, and the other methods have spin only where it found one. Free molecules and solids were relaxed in rev-vdW-DF2 too, in cells and meshes of their own, and each method has one cutoff for them and the slab. Atoms count as bonded within 1.22 times the sum of their covalent radii plus 0.1 Å, and hollows of different stacking aren't told apart. Wavenumbers are with the slab held still, so by the reduced mass the stretch of a bond to one of its atoms is too low, by up to about half where that atom is much the lighter.", "search": "The learned potential PET-MAD relaxed 40 starts, which were made by docking it at random sites. Another learned potential relaxed 48 more starts. DFT relaxed 4 of the proposed structures.", "known_errors": ["Against 9 binding energies of H, O and small molecules on Ru, Rh and Ir, derived from measurements, the mean absolute error was 0.33 eV (29% of the mean size) in rev-vdW-DF2, 0.49 (43%) in r²SCAN+rVV10, 0.33 (29%) in optB88-vdW and 0.29 (25%) in RPBE. In rev-vdW-DF2, all of them were too strong. RPBE's error is mostly that of NH₃ and two alkanes, which it binds too weakly or not at all. In rev-vdW-DF2, 7 differences between them of over 0.2 eV (0.61 on average) were 25% off, and 100% had the right sign. So rev-vdW-DF2 missed our pass mark (0.2 eV and 25%, with differences under 50% off and 85% right in sign). Trends between faces are barely tested. No measured case had a halogen, a precursor or a large ligand, or was on Mo or a compound.", "A random 75 early fragments were searched again, about three times as hard and from another seed. In rev-vdW-DF2 that found a state over 0.1 eV lower (3% of a mean formation energy) in 6 of them, by at most 0.8 eV. The larger ones among them had had about 50 to 65 starts on PET-MAD, where later ones have 112."], "first_starts_that_became_something_else_on_PET-MAD": {"2 Cl*": 40}, "outcome": "No minimum was found in which it stays whole. In rev-vdW-DF2 the lowest of its starts relaxed to 2 Cl*.", "run_times": ["a search for a fragment's poses with the learned potential PET-MAD (98 atoms): 213 s on 16 vCPUs (Intel Xeon).", "relaxations with a learned potential, and not DFT (98 atoms): 9 s on one shared H100.", "rev-vdW-DF2 relaxation of a slab, 5 runs (96 to 98 atoms): 43 to 328 s each on 16 vCPUs (AMD EPYC, Intel Xeon).", "rev-vdW-DF2 single point on a slab, with a search for lower electronic states, 2 runs (96 atoms): 25 to 295 s each on 16 vCPUs (AMD EPYC).", "r²SCAN+rVV10 single point on a slab, with a search for lower electronic states (96 atoms): 137 s on 16 vCPUs (AMD EPYC).", "optB88-vdW single point on a slab, with a search for lower electronic states (96 atoms): 42 s on 16 vCPUs (AMD EPYC).", "RPBE single point on a slab, with a search for lower electronic states (96 atoms): 25 s on 16 vCPUs (AMD EPYC)."]}